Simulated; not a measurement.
{"formula": "C10H8Cl2N2OPb", "space_group": "C2", "property": "refractive index and optical absorption", "method": {"name": "r²SCAN+rVV10 by independent particles, moved to HSE06's gap, without excitons, local fields, phonons or spin–orbit coupling", "program": "dft", "known_error": "In our tests on 54 crystals with direct gaps over 1.2 eV, it missed the refractive index measured below the gap by 3% on average, while Abbe numbers were about a quarter too high, and absorption near the edge was often only half the measured."}, "notes": ["Local fields would lower the index and the absorption most for light polarised perpendicular to its layers. In our tests on four layered semiconductors, that index less the one within the layers was 0.2 to 0.6 too high, so a large birefringence may be half the real one, and a small one many times too small or of the wrong sign. If p, d or f levels of Pb form a band edge, spin–orbit coupling mixes them, which can brighten a weak or forbidden transition, though not one that parity forbids, and can shrink the spread between polarisations.", "The onsets share the error of HSE06's gap. In our tests on 150 semiconductors to which it gave 1 to 4 eV, HSE06 missed the measured gap by 0.3 eV on average, and was up to about 1 eV too narrow in ionic ones.", "In our tests on five halides of Tl or Pb, HSE06's gap with the coupling was 0.4 to 1.0 eV narrower than the measured one.", "Coordinates of k are in the reciprocal axes of the conventional cell.", "The remaining notes are on the crystal's structure and ground state.", "The gap in r²SCAN+rVV10 is typically 20 to 30% too narrow, by our tests."], "values": {"refractive_index_at_long_wavelengths": 1.95, "electronic_permittivity": 3.82, "refractive_index_at_589_nm": 2.08, "refractive_index_at_589_nm_by_polarisation": {"along b": 1.87, "at 30° from a": 1.94, "at 25° from c": 2.38}, "birefringence_at_long_wavelengths": 0.366, "birefringence_at_589_nm": 0.513, "abbe_number": 7.9, "onset_of_direct_absorption_at_1_per_μm_eV": 3.13, "onset_above_band_gap_eV": 0.07, "onset_of_direct_absorption_at_10_per_μm_eV": 3.13, "direct_absorption_at_589_nm_per_μm": 0, "efficiency_of_an_ideal_solar_cell_0.5_μm_thick_by_direct_absorption_percent": 2.7}, "structure": {"cell": {"a": 16.554, "b": 3.995, "c": 17.797, "beta": 94.62}, "sites": [["N", "4c", 0.1162, 0, 0.4104], ["N", "4c", 0.1688, 0.0052, 0.8957], ["H", "4c", 0.04, 0.7476, 0.332], ["H", "4c", 0.077, 0.1883, 0.8219], ["H", "4c", 0.1186, 0.8704, 0.2252], ["H", "4c", 0.1392, 0.9753, 0.7084], ["H", "4c", 0.1668, 0.0767, 0.1405], ["H", "4c", 0.1992, 0.2623, 0.4799], ["H", "4c", 0.213, 0.911, 0.6208], ["H", "4c", 0.2366, 0.3041, 0.0355], ["Pb", "2a", 0, 0.0919, 0], ["Pb", "2b", 0, 0.8841, 0.5], ["C", "4c", 0.0953, 0.8948, 0.3402], ["C", "4c", 0.1402, -0.0342, 0.2801], ["C", "4c", 0.1331, 0.0477, 0.825], ["C", "4c", 0.1696, 0.9276, 0.7636], ["C", "4c", 0.1846, 0.1777, 0.4224], ["C", "4c", 0.2109, 0.1571, 0.2915], ["C", "4c", 0.2236, 0.2059, 0.1533], ["C", "4c", 0.2334, 0.2603, 0.3655], ["C", "4c", 0.2386, 0.8288, 0.9067], ["C", "4c", 0.2439, 0.7588, 0.7725], ["O", "4c", 0.1385, 0.1428, 0.9538], ["Cl", "4c", 0.0395, 0.5983, 0.1137], ["Cl", "4c", 0.0824, 0.355, 0.595]], "relaxed_in": "r²SCAN+rVV10", "starting_structure": "a measured one from the Crystallography Open Database"}, "ground_state": {"method": "r²SCAN+rVV10", "program": "dft", "energy_above_hull_meV_per_atom": 278, "magnetic_order": "none"}, "notes_on_the_results": {"notes": ["Every transition is moved up by 0.65 eV, which makes the least direct gap 3.13 eV, as in HSE06. The band gap in HSE06 is 3.06 eV, and without phonons nothing is absorbed between the two.", "The transition across r²SCAN+rVV10's least direct gap, at a point near k = (0.92, 0.19, 0.42), is weak: its Kane energy 2|p|²/m is 0.88 eV, as a mean over polarisations. The first transition at that point whose mean Kane energy is 1 eV or more lies 0.68 eV higher. But absorption is strong just above that gap, so the transition across the least direct gap doesn't describe the edge.", "Some polarisation reaches 1 per μm at 3.13 eV, and at 3.25 eV all of them do, a spread of 0.12 eV. The first polarisation lies at 36° from c and the last at 39° from a, 88° apart.", "Up to 10 eV, the mean ε₂, smoothed, has 6 peaks, of which the lowest in energy and the most prominent are 4.4 at 3.2 eV, 5.8 at 3.8 eV, 3.2 at 5.5 eV and 4.7 at 6.2 eV.", "Sunlight (AM1.5G) offers 1.6 mA/cm² above the band gap of 3.06 eV, of which a film 500 nm thick on a mirror, with no reflection at its front, absorbs 1.1 by direct transitions. With only the radiative loss of a perfect absorber with that gap, a film's efficiency would be 2.7%."]}, "run_times": {"this_property": ["HSE06 single point with band energies (48 atoms, 20 k-points, bands at 5 k-points): 86 s on 32 vCPUs (AMD EPYC).", "r²SCAN+rVV10 single point with independent-particle optics, 2 runs (48 atoms, 40 k-points): 50 s (1 k-point for the optics, 66 empty bands) and 12 min (131 empty bands) on 16 vCPUs (AMD EPYC).", "Together these used 4.2 vCPU-hours."]}}